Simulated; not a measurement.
{"formula": "Rb4Y3PuO8", "space_group": "R-3m", "property": "magnetic ground state among collinear orders", "method": {"name": "r²SCAN+U (U = 1 eV on Pu)", "program": "dft", "known_error": "Our tests don't give its error for the magnetic order of a compound of Np or Pu, and it can choose the wrong order, or give one to a crystal that really has none."}, "notes": ["The moments are spins alone, and a site's is that within a sphere whose radius is about 0.4 of its atom's shortest bond.", "The values with spin–orbit coupling rest on a further run, with no atom moved and the spins started along c. All the others leave it out. A small change in an actinide's spin doesn't show that the coupling matters little.", "The moments on plutonium are the spins alone, without the orbital moment, which opposes the spin and is usually as large or larger. The real moments on plutonium, and their order, may be quite different, or they may vanish. With five 5f electrons plutonium's real moment is about 1 μB at most, and with six it is zero, so a larger spin here doesn't mean a larger real moment.", "With spin–orbit coupling a gap in r²SCAN+U is usually too narrow, so it needn't be nearer the real one than the gap without."], "caution": "Some of these results are doubtful; see the notes after them.", "structure": {"cell": {"a": 7.041, "c": 19.526}, "sites": [["Rb", "3a", 0, 0, 0], ["Rb", "9e", 0.5, 0, 0], ["Y", "9d", 0.5, 0, 0.5], ["Pu", "3b", 0, 0, 0.5], ["O", "6c", 0, 0, 0.2255], ["O", "18h", 0.1625, 0.8375, 0.1077]], "relaxed_in": "r²SCAN+U (U = 1 eV on Pu)", "starting_structure": "a calculated one from the Alexandria database"}, "values": {"magnetic_order": "ferromagnetic", "kind_of_order_is_decided_in_this_method": false, "net_moment_μB_per_formula_unit": 5.0, "magnetisation_T": 0.21, "site_moments_μB": {"Pu": 4.39}, "with_spin_orbit": {"sizes_of_spin_moments_μB": {"Pu": 4.23}, "net_spin_moment_μB_per_formula_unit": 4.85}, "without_it_on_the_same_k_points": {"sizes_of_spin_moments_μB": {"Pu": 4.39}, "net_spin_moment_μB_per_formula_unit": 5.0}, "list_of_orders": [{"order": "parallel spins", "energy_meV_per_magnetic_atom": 0}, {"order": "spins opposed in none of the Pu–Pu pairs at 7.04 Å and all at 7.67 Å", "energy_meV_per_magnetic_atom": 0.0}, {"order": "spins opposed in 2/3 of the Pu–Pu pairs at 7.04 Å and 1/3 at 7.67 Å", "energy_meV_per_magnetic_atom": 0.1}, {"order": "spins opposed in 2/3 of the Pu–Pu pairs at 7.04 Å and 2/3 at 7.67 Å", "energy_meV_per_magnetic_atom": 0.3}]}, "ground_state": {"method": "r²SCAN+U", "program": "dft", "energy_above_hull_meV_per_atom": 0}, "notes_on_the_results": {"notes": ["By their coarse meshes of k-points, the list's energies can be several meV off.", "The magnetic order is undecided, since the lowest states are too close to rank with confidence. One of them has opposed spins and no net moment, and the values are for another. The spins lie 7.0 Å or more apart and hardly couple, so they would be paramagnetic at all but the lowest temperatures.", "This is the lowest state found from four collinear starts. The list's distances and energies, per Pu, are from rougher runs with fewer k-points, on the structure relaxed from parallel spins. With the full k-points, and relaxed only where that promised a gain, the best other state lies within 0.1 meV per Pu of it. The gap depends on the order: in r²SCAN+U and on the same k-points, another state, with opposed spins and no net moment, has a gap that is 0.12 eV wider.", "The electrons with a U may settle in several states, and this is the lowest that a search found in this cell. The orbitals with a U have less symmetry than the starting structure, and the atoms were free to follow. A run that starts from free atoms' orbitals, with high parallel spins, ends instead in a metal. That lies 30 meV per atom above the lowest state that a search of the orbitals finds, with both on a starting guess that a learned potential had relaxed and DFT hadn't."]}}